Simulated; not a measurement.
{"formula": "AlOF", "space_group": "P4_12_12", "property": "Bader charges", "method": {"name": "r²SCAN, with Bader's analysis of the density", "program": "our DFT code", "known_error": "In our tests on over 100 crystals, our DFT code's and VASP's mean charges of an element differed by 0.01 e in the median, and by about 0.3 e at most, in perchlorates, where our DFT code's match a calculation with all the electrons."}, "notes": ["A Bader charge is not an oxidation state: in a salt it's usually smaller, and in an alloy it also counts how the atoms share the space.", "Our own script averages the atoms' charges, and gives any maximum of the density on a bond between two like atoms of a non-metal or metalloid to those atoms.", "The remaining notes are on the crystal's structure and ground state.", "The gap in r²SCAN is typically 20 to 30% too narrow, by our tests."], "caution": "The crystal's structure or ground state is in some doubt; see the notes after the results.", "structure": {"cell": {"a": 4.78, "c": 5.314}, "sites": [["Al", "4a", 0.0677, 0.0677, 0], ["O", "4a", 0.3295, 0.3295, 0], ["F", "4a", 0.6787, 0.6787, 0]], "relaxed_in": "r²SCAN", "starting_structure": "a calculated one from the Open Quantum Materials Database"}, "values": {"mean_charges_e": {"Al": 2.6, "O": -1.69, "F": -0.91}, "mean_basin_volumes_Å3": {"Al": 3.3, "O": 14.5, "F": 12.5}}, "ground_state": {"method": "r²SCAN", "program": "our DFT code", "energy_above_hull_meV_per_atom": 61, "magnetic_order": "none"}, "notes_on_the_results": {"notes": ["The remaining notes are on the crystal's structure and ground state.", "Another structure of this formula, one from the Materials Project in space group Pnma, lies 27 meV per atom below the crystal."]}, "run_times": {"this_property": ["Our DFT code, r²SCAN single point with Bader charges (12 atoms, 320 k-points): 18 s on 4 vCPUs (Intel Xeon)."]}}